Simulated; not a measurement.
{"property": "core-level binding energies and their shifts (XPS)", "surface": "amorphous SiO₂ with 4.1 OH per nm²", "species": "C2H4 (ethylene), after a reaction on the surface. 1 of its C is bonded to 1 Si of the surface; 1 of its C is bonded to 1 O of the surface. It has gone into one of the slab's bonds. Within the slab 1 Si–O bond opened.", "structure_from": "r²SCAN+rVV10 in our DFT code relaxed it, after a search with a learned potential. That search was for the whole adsorbate and met this product on the way, so other products may lie lower, and the barrier to it wasn't calculated. In that functional it lies at -0.50 eV from the clean slab and the free adsorbate.", "series": ["Core levels of the products of the adsorption of the C2 hydrocarbons on amorphous SiO₂ with 4.1 OH per nm², changing the order of the C–C bond", "Core levels of the products of the adsorption of C2H4 on hydroxylated amorphous oxides, changing the oxide", "Core levels of the products of the adsorption of C2H4 on hydroxylated SiO₂, changing its form and face", "Core levels of the products of the adsorption of C2H4 on the metals, nitrides and oxides that meet in selective deposition, changing the surface", "Core levels of the products of the adsorption of C2H4 on amorphous SiO₂, changing how the surface is ended"], "slab": "The slab was cut from a glass that the learned potential PET-MAD-S 1.6 quenched from the melt, and that r²SCAN+rVV10 relaxed to zero stress. Its lower part is held, and the cut bonds there are capped with H or OH. That potential chose which silanols to condense, and annealed the top, and r²SCAN+rVV10 then chose among several forms. Here its cell has 60 O, 29 Si, 16 H and 2 C in all, on 1.45 nm², which makes 0.69 of the added species per nm². This is one patch of 1.5 nm² of one glass, whose sites differ from each other and from other patches'. It has strained small rings, and hollows about 5 Å deep. The clean face is metastable, as a rearranged form of a slab of 101 atoms lies about 1.6 eV lower in r²SCAN+rVV10.", "definition": "A binding energy is the energy that takes one electron out of that atom's core shell, with the other electrons relaxed and the nuclei held, as in the main line of an X-ray photoelectron spectrum (XPS). It counts from the clean face's vacuum level, with the substrate's own lines held where they are on the clean face, as spectra are aligned in practice. A measured spectrum counts from the sample's Fermi level, and so lies several eV lower, so it's the distances between the lines here, the substrate's included, that compare with one. A shift is this line less the other, so that a positive one is a higher binding energy. Its initial-state part is the change in the depth of the shell's Kohn–Sham level without a hole, and its final-state part is the rest, which is negative where the hole is better screened. Satellites, multiplets and vibrations are left out.", "method": "Plane-wave PAW DFT in VASP 6.6.1, in r²SCAN, HSE06 and PBEsol, all on that one structure, with a cutoff of 450 eV, real-space projectors, Gaussian smearing of 0.05 eV, the Γ point, and the Coulomb kernel cut off across the vacuum. The PAW files are O, Si_GW, H and C. Each energy is the difference of two self-consistent total energies, with and without the hole (ΔSCF). The hole is spherical and has no spin, and the rest of the core is frozen. The runs have no spin. The electron leaves the slab. Our own classical correction turns the thin slab, with a hole in every cell, into a thick solid with one hole. It treats the hole as a charge in a layered dielectric (after Komsa and Pasquarello, Phys. Rev. Lett. 110, 095505, 2013), whose permittivity is the slab's own answer to a field in r²SCAN. With a hole the bands' fillings are held, with few or no empty bands, so VASP's warnings of too few bands and of their order are expected. The energy is minimised until a step gains under 3 meV, or for at most 16 steps (twice, if those still gain over 30), in PBEsol from the ground state's orbitals, and then in each other functional from the last one's. That aims at the state which grows out of the ground state, though where the hole pulls an empty level down, electrons can drift into it. Charges are Bader's, from critic2, and count the hole's own. They're only a rough guide to a shift, since a hole makes its atom's basin swell, and the border between two atoms of one element moves easily. So a species' gain of Bader electrons overstates what the hole draws from the slab, most of all where its atom is bonded to the surface. A bond here is a distance within about 0.4 Å of the sum of two covalent radii.", "scale": "The calculation gives only differences, so each functional is made to match one measured line of each element, which no shift depends on: C 1s at 290.84 eV in CH4 gas (as given by Wang and Chong, 2025); O 1s at 539.9 eV in H2O gas (as given by Ozaki et al., 2016); Si 2p3/2 at 107.1 eV in SiH4 gas (our estimate from the 107.3 eV that Ozaki et al., 2016 give for Si 2p, which we take for the doublet's centre).", "known_errors": "Our lab check was on OH, water and small molecules on oxides, half of them on TiO₂. r²SCAN missed 14 measured shifts between two lines of one element in one sample by 0.30 eV on average, or 11% of their mean size (HSE06 by 0.31 eV and PBEsol by 0.29 eV), and by 1.1 at most, and had the right sign in 14 of the 14 of 0.2 eV or more. It missed 4 distances between lines of unlike elements by 0.34 eV on average, or 0.16% (HSE06 by 0.26 eV and PBEsol by 0.53 eV), and by 0.5 at most. That met our own marks. It had no case like this one, with such a species on this sort of substrate, so these values' errors may be larger. On the molecules by which we chose the PAW files, r²SCAN's shifts differed on average from those of all-electron PySCF, whose whole core relaxes, by 0.05 eV for C (1%; 10 molecules; 0.03 eV in the final-state part alone), 0.03 eV for O (2%; 8 molecules; 0.05 eV in the final-state part alone) and 0.18 eV for Si (7%; 6 molecules; 0.11 eV in the final-state part alone). In tests on a few insulators and semiconductors, a line moved by 0.03 eV on average and 0.16 at most with the holes twice as far apart, at the same coverage (21 holes, in PBEsol); by 0.03 eV on average and 0.10 at most with a thicker slab (9 holes, in PBEsol); by 0.01 eV on average and 0.08 at most with a finer k-mesh (15 holes, in PBEsol); by 0.03 eV on average and 0.13 at most with a cutoff of 600 eV and exact projectors (9 holes, in r²SCAN). Between our thin slabs of one compound, the distance of the substrate's own lines from each other varies by up to about 0.4 eV (0.7 in SrTiO₃). No shift of a surface species from a free molecule was checked against measurements, and such a one also has the error of the face's vacuum level. The lines are for this coverage, and include the field of the species in the other cells. In three PBEsol tests outside metals, a quarter of the coverage moved a line by 0.14 to 0.37 eV, or 14 to 27% of the species' change to the vacuum level. A line also depends on its structure: bonds 0.02 Å shorter moved one molecule's Hf 4f by 0.22 eV.", "substrate": {"about": "Its own lines are of a hole on one atom near the clean slab's middle, which is only 5 Å under its outermost atoms, moved by their initial-state shifts to the mean of that element's atoms there.", "binding_energy_eV": {"Si 2p3/2": {"r²SCAN": 108.86, "HSE06": 108.91, "PBEsol": 108.59}, "O 1s": {"r²SCAN": 538.2, "HSE06": 538.17, "PBEsol": 538.16}}, "standard_deviation_of_those_atoms'_levels_in_r²SCAN_eV": {"Si": 0.18, "O": 0.16}, "electronic_permittivity_in_the_slab's_middle_in_r²SCAN": 2.3, "change_of_the_vacuum_level_from_the_clean_face's_in_r²SCAN_eV": -0.33}, "lines": [{"line": "C 1s", "atom": "C1", "which_is": "C in C2H4, bonded to 2 H and C, and to O of the surface", "atoms_like_it_with_itself": 1, "bond_lengths_ang": {"H": [1.09, 1.1], "C": [1.52], "surface O": [1.44]}, "height_over_the_clean_face's_outermost_heavy_atom_ang": -1.0, "binding_energy_eV": {"r²SCAN": 292.48, "HSE06": 292.54, "PBEsol": 292.4}, "shifts": [{"from": "free C2H4's C bonded to 2 H and C", "eV": {"r²SCAN": 1.64, "HSE06": 1.69, "PBEsol": 1.47}, "initial-state_part_in_r²SCAN_eV": 2.57, "final-state_part_in_r²SCAN_eV": -0.93}], "in_r²SCAN": {"bader_charge_without_and_with_the_hole_e": [0.5, -0.57], "species'_gain_of_bader_electrons_with_the_hole": 0.64, "correction_for_the_hole's_images_already_included_eV": 2.22}}, {"line": "C 1s", "atom": "C2", "which_is": "C in C2H4, bonded to 2 H and C, and to Si of the surface", "atoms_like_it_with_itself": 1, "bond_lengths_ang": {"H": [1.09, 1.1], "C": [1.52], "surface Si": [1.86]}, "height_over_the_clean_face's_outermost_heavy_atom_ang": -0.4, "binding_energy_eV": {"r²SCAN": 290.4, "HSE06": 290.48, "PBEsol": 290.45}, "shifts": [{"from": "free C2H4's C bonded to 2 H and C", "eV": {"r²SCAN": -0.43, "HSE06": -0.38, "PBEsol": -0.47}, "initial-state_part_in_r²SCAN_eV": 0.68, "final-state_part_in_r²SCAN_eV": -1.11}], "in_r²SCAN": {"bader_charge_without_and_with_the_hole_e": [-0.76, -1.4], "species'_gain_of_bader_electrons_with_the_hole": 0.3, "correction_for_the_hole's_images_already_included_eV": 2.27}}, {"line": "O 1s", "atom": "O3", "which_is": "surface O bonded to Si, and to C of the species", "atoms_like_it_with_itself": 1, "bond_lengths_ang": {"Si": [1.63], "species C": [1.44]}, "height_over_the_clean_face's_outermost_heavy_atom_ang": -2.2, "binding_energy_eV": {"r²SCAN": 538.09, "HSE06": 538.09, "PBEsol": 538.12}, "shifts": [{"from": "the substrate's own line", "eV": {"r²SCAN": -0.11, "HSE06": -0.08, "PBEsol": -0.04}, "initial-state_part_in_r²SCAN_eV": -0.01, "final-state_part_in_r²SCAN_eV": -0.1}], "in_r²SCAN": {"bader_charge_without_and_with_the_hole_e": [-1.39, -0.78], "correction_for_the_hole's_images_already_included_eV": 2.14}}, {"line": "Si 2p3/2", "atom": "Si4", "which_is": "surface Si bonded to 3 O, and to C of the species", "atoms_like_it_with_itself": 1, "bond_lengths_ang": {"O": [1.61, 1.61, 1.66], "species C": [1.86]}, "height_over_the_clean_face's_outermost_heavy_atom_ang": -1.2, "binding_energy_eV": {"r²SCAN": 108.32, "HSE06": 108.37, "PBEsol": 108.13}, "shifts": [{"from": "the substrate's own line", "eV": {"r²SCAN": -0.54, "HSE06": -0.54, "PBEsol": -0.46}, "initial-state_part_in_r²SCAN_eV": -0.56, "final-state_part_in_r²SCAN_eV": 0.02}], "in_r²SCAN": {"bader_charge_without_and_with_the_hole_e": [3.12, 2.96], "correction_for_the_hole's_images_already_included_eV": 2.21}}], "agreement_of_the_functionals": {"shifts_whose_sign_they_agree_on": 3, "shifts_whose_sign_they_disagree_on": 0, "other_shifts_within_0.1_eV_of_zero_in_one_or_more": 1, "their_mean_span": "0.12 eV, or 17% of the shifts' mean size"}, "clean_face's_top_atoms'_binding_energies_in_r²SCAN_eV": ["O bonded to H and Si, 0.0 Å deep: 537.80", "O bonded to H and Si, 0.4 Å deep: 538.92", "Si bonded to 4 O, 1.7 Å deep: 108.88", "O bonded to 2 Si, 2.8 Å deep: 538.15"], "structure": {"about": "In Å, with z along the outward normal. The atoms with lines are numbered, and the rest of the species and the slab's nearest atoms follow.", "cell_ang": [[12.048, 0.0, 0.0], [-0.184, 12.041, 0.0], [0.0, 0.0, 21.0]], "atoms": ["C1 0.00 0.00 0.00", "C2 -1.01 0.98 0.58", "O3 -0.47 -0.49 -1.26", "Si4 -1.15 2.65 -0.22", "H 0.12 -0.86 0.67", "H 0.98 0.47 -0.12", "H -0.75 1.15 1.64", "H -1.99 0.51 0.61", "O -0.75 2.66 -1.78", "O -2.64 3.24 -0.04", "Si 0.55 -0.73 -2.51", "O -0.09 3.71 0.48", "H 0.18 3.52 1.39", "H -3.06 -0.70 -1.01", "O -3.83 -0.67 -0.43", "O 1.13 -3.16 0.07", "O -0.30 -1.17 -3.80", "O 1.31 0.66 -2.82", "O 1.63 -1.90 -2.19", "O -2.79 -0.58 -3.15", "Si -0.89 3.28 -3.26", "Si -4.23 3.33 -0.39", "O 3.36 -1.59 -0.32", "H 0.13 5.51 0.42", "Si -1.84 -1.57 -4.03", "Si 2.32 -2.67 -0.93", "O -4.83 1.82 -0.37", "O 3.76 0.56 -1.95", "Si -5.04 0.33 -0.89", "O -1.34 -3.84 -0.49", "Si 2.79 1.23 -3.07", "H -2.00 -6.11 0.82"]}, "run_times": ["the ground state of a slab in VASP, in PBEsol and then r²SCAN and then HSE06, with its answer to a field (107 atoms): 787 s on 16 vCPUs (AMD EPYC).", "a core hole of a slab in VASP, in PBEsol and then r²SCAN and then HSE06, 4 runs (107 atoms): 460 to 601 s each on 16 vCPUs (AMD EPYC, Intel Xeon)."]}